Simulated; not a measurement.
{"formula": "Mg3Au4Ga", "space_group": "P4/mmm", "property": "optical response and colour of a metal", "method": {"name": "r²SCAN", "program": "dft", "known_error": "In our tests on 21 metals, its reflectance near 633 nm missed the measured one by 4 percentage points in the median, but by 19 to 28 in copper, TiN and AuAl₂, and in an earlier test by 38 in VN."}, "notes": ["The spectrum is that of independent particles, without local fields or spin–orbit coupling. The free electrons' damping isn't calculated, but taken as 0.1 eV. The transitions between bands are smeared by 0.1 eV, and their lifetimes, which would smooth peaks and dips, are left out.", "A reflectance is a flat surface's at normal incidence, and the colour is that of its mirror reflection in daylight. They and ε are means over polarisations. The film is free-standing and has that mean ε, and the sunlight is AM1.5G. The sphere is far smaller than the wavelength, and a value for a range is a mean over photon energy.", "r²SCAN puts the filled d bands of Au too high, so any transitions from them begin too low, in a true metal by some tenths of an eV.", "The lowest plasmon is taken as the first energy at which ε₁ rises through zero with an ε₂ under 2, or under 5 if that zero is sharp."], "structure": {"cell": {"a": 4.548, "c": 6.672}, "sites": [["Mg", "1a", 0, 0, 0], ["Mg", "1b", 0, 0, 0.5], ["Mg", "1c", 0.5, 0.5, 0], ["Au", "4i", 0, 0.5, 0.2545], ["Ga", "1d", 0.5, 0.5, 0.5]], "relaxed_in": "r²SCAN", "starting_structure": "a calculated one from the Alexandria database"}, "values": {"unscreened_plasma_energy_of_free_electrons_eV": 7.69, "least_unscreened_plasma_energy_over_polarisations_eV": 7.36, "polarisation_of_plasmon_and_onset": "none, as they are those of the mean ε", "lowest_plasmon_eV": null, "interband_onset_eV": null, "reflectance_percent": {"450 nm": 84, "550 nm": 85, "633 nm": 83, "650 nm": 83}, "permittivity_at_633_nm": {"ε1": -32, "ε2": 21}, "interband_ε2": {"0.5 eV": 33, "0.75 eV": 43, "1 eV": 45, "1.25 eV": 51, "1.5 eV": 40, "2 eV": 19, "3 eV": 4.5, "5 eV": 2.7}, "plasmonic_quality_−ε1/ε2_at_633_nm": 1.5, "colour_CIELAB": {"L*": 94, "a*": -1, "b*": 1, "C*": 1}, "sunlight_absorbed_by_an_opaque_piece_percent": 18, "daylight_through_a_10_nm_film_percent": 18, "width_of_hyperbolic_range_eV": 0.0, "absorption_of_a_small_sphere_in_water_um2_per_um3": {"400 to 700 nm": 8.1, "700 to 1350 nm": 2.3}, "mean_interband_ε2_from_800_to_2500_nm": 43}, "ground_state": {"method": "r²SCAN", "program": "dft", "energy_above_hull_meV_per_atom": 31, "magnetic_order": "none"}, "notes_on_the_results": {"notes": ["The free electrons' plasma energy is 7.69 eV (7.9 across c and 7.4 along c). The mean ε₁ first rises through zero at 8.04 eV, but with an ε₂ of 2.4 that is too damped to count as a plasmon. With such a loss a zero counts only if its width is under a fifth of its energy, and this one's width is 6.94 eV. The mean ε has no plasmon up to 22 eV.", "Up to 8 eV, the mean ε₂ of the transitions between bands has local peaks of 50 at 1.2 eV and 3.6 at 6.1 eV. It is already over 1 at 0.3 eV, the lowest energy that is looked at, so no onset is given.", "Between 0.5 and 5 eV, a small sphere of it in water absorbs with its most prominent peak at 4.51 eV, where its cross-section for each volume is 188 μm² per μm³ and ε is −3.2 + 2.3i. The sphere's plasmon needs ε₁ near −3.5 and a small ε₂."]}, "run_times": {"this_property": ["r²SCAN single point with independent-particle optics (8 atoms, 490 k-points, 245-point k-mesh for the optics, 105 bands, k·p interpolation between the k-points): 48 s on 4 vCPUs (AMD EPYC)."]}}